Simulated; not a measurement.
{"material": "amorphous LaAlO₃", "defect": "interstitial Cl", "method": "These results are calculated by density functional theory, in the hybrid HSE06 unless a key names another functional. The film is modelled by 6 periodic cells, with no surface, which were chosen from 8 for a low energy and a wide gap. First the learned potential PET-MAD-S 1.6 quenched them from the melt at about 60 K/ps, with springs to keep hot anions from pairing. r²SCAN then aged each by keeping whichever of over 100 local disturbances lowered it, and r²SCAN+rVV10 relaxed it to zero stress. Plain r²SCAN then relaxed its atoms once more. Each site is a random hollow of a cell. The film only relaxes about the defect, and isn't melted or annealed with it, so an impurity that was there during growth may be bonded otherwise. The search can move the defect by a bond or more, and to another place at each charge. Our plane-wave PAW DFT code relaxed each charge at fixed volume and spin, first in r²SCAN (500 eV) from distorted starts and from the neighbouring charges' structures, and then in HSE06 (450 eV) from the best of those, at the k-point (¼, ¼, ¼), with Γ too for the band edges. Spin–orbit coupling and zero-point motion are left out. Charged cells have Kumagai and Oba's correction, and vertical levels that of Gake et al., both in our own code, with the film's dielectric constants from perturbation theory in r²SCAN, at Γ in one to three of its cells.", "known_error": "In our tests, mostly on vacancies, H and main-group guests in oxides and nitrides, a site's thermodynamic level in HSE06 moved by 0.05 eV in VASP at the same structures (root mean square), by 0.2 in a cell four times as large, and by 0.2 with 60% more starts, which moved a mean of six sites by 0.1. Most hardly moved, and a few by 1 eV or more. Those starts moved HSE06's vertical levels by 0.4 eV, and formation energies in both HSE06 and r²SCAN by 0.2, apart from two sites in Si₃N₄. Where we compared them, HSE06's gaps of such cells lay from about 1.5 eV under measured ones (SiO₂ and AlN) to about 1 over (Nb₂O₅), so whether a level near an edge is in a real film's gap isn't settled.", "check_against_measurements": "In HSE06, eleven vertical levels in amorphous oxides were 0.9 eV from measured absorption, photoemission and detrapping energies (root mean square), which misses our bar of 0.6, though an absorption also has the attraction that these leave out. The error in a change was 1.2 eV, against 2.1 for predicting none. HSE06's thermodynamic levels in two silicate glasses failed against redox potentials in melts: under 80% of pairs were in order, and changes were worse than predicting none. A melt compensates each charge and these cells don't, and the errors follow the defect's charge, by about 1 eV for each unit.", "definitions": "A level is the Fermi level at which two relaxed charges are equal in energy, whatever barrier lies between them. A vertical level keeps the atoms of its first charge, and has no attraction between electron and hole. Each method's edges are its own highest filled and lowest empty levels of the same cell with nothing added. They can be tail states, and they and the film's own traps can lie on the miscoordinated atoms that a fast quench leaves. U is the level at which a charge gains an electron less that at which it loses one. It is given only at sites where every carrier is on or beside the defect, so its mean needn't be the difference of the mean levels. A carrier counts as spread if under about half of it lies in a sphere of 15 atoms' volume. So small a cell can't hold a shallow, hydrogen-like state. A state with no unpaired electron is spin-restricted. Each method has its own state of each charge, which is the lowest that it found, except that one with a spread carrier has to be 0.7 eV lower to count, and one with a carrier trapped elsewhere 0.5 eV. Charges that weren't tried can be lower, as the film itself can trap further carriers. A bond is any contact within 0.45 Å of the covalent radii's sum that no third atom bridges at over 80°. Formation energies have the Fermi level at the method's own valence edge, and exchange atoms with Cl₂ molecules. They leave out what the glass itself gained, where undoing the defect shows a gain. An atom's spin or share is that in its Voronoi cell.", "charges_tried": ["+1", "0", "−1"], "site": "2 of 6", "place_angstrom": [1.27, 4.73, 3.51], "the_host_cells_atoms_by_number_of_bonds_in_r2scan": {"Al": {"4": 21}, "La": {"6": 4, "7": 9, "8": 5, "9": 3}, "O": {"3": 17, "4": 43, "5": 3}}, "structure_before_relaxing_made_from_the_r2scan_host": {"lattice_angstrom": [[11.411, -0.065, 0.473], [-0.072, 11.292, -0.058], [0.481, -0.054, 11.593]], "positions_angstrom": {"Al1": [11.92, 5.52, 1.99], "Al2": [7.65, 8.76, 8.84], "Al3": [3.62, 9.73, 10.02], "Al4": [2.26, 4.85, 5.57], "Al5": [9.8, 1.09, 1.59], "Al6": [4.79, 3.87, 7.69], "Al7": [2.15, 7.43, 3.64], "Al8": [1.24, 0.4, 2.74], "Al9": [10.94, 6.61, 10.83], "Al10": [7.54, 11.59, 9.66], "Al11": [1.24, 2.41, 1.08], "Al12": [5.51, 10.56, 7.52], "Al13": [8.91, 5.59, 6.35], "Al14": [5.72, 2.47, 2.83], "Al15": [5.04, 7.95, 3.65], "Al16": [11.21, 4.38, 7.81], "Al17": [11.03, 9.11, 3.89], "Al18": [5.98, 10.92, 4.45], "Al19": [9.51, 6.64, 3.52], "Al20": [9.07, 0.08, 4.43], "Al21": [2.03, 7.95, 8.75], "La22": [8.03, 2.12, 7.08], "La23": [11.22, 7.58, 7.05], "La24": [10.89, 3.4, 4.6], "La25": [10.33, 2.48, 10.2], "La26": [11.61, 0.79, 6.89], "La27": [2.59, 9.81, 5.88], "La28": [4.68, 11.22, 0.88], "La29": [6.4, 4.93, 4.74], "La30": [2.49, 4.85, 9.91], "La31": [4.94, 7.1, 7.62], "La32": [2.52, 1.21, 9.29], "La33": [8.25, 9.52, 1.08], "La34": [7.91, 5.55, 9.33], "La35": [8.18, 4.66, 1.39], "La36": [7.71, 8.44, 5.52], "La37": [4.89, 7.22, 0.02], "La38": [5.85, 3.12, 10.69], "La39": [0.9, 8.65, 0.45], "La40": [3.65, 1.87, 5.25], "La41": [10.57, 10.08, 9.61], "La42": [3.56, 4.71, 2.23], "O43": [9.11, 0.75, 8.87], "O44": [8.82, 0.12, 2.7], "O45": [9.65, 6.81, 5.29], "O46": [10.56, 2.89, 7.22], "O47": [4.68, 3.48, 3.88], "O48": [9.83, 9.89, 4.88], "O49": [9.22, 5.48, -0.69], "O50": [0.68, 5.33, 6.11], "O51": [7.92, 3.22, 9.22], "O52": [4.08, 0.08, 10.56], "O53": [10.43, 5.29, 2.9], "O54": [11.34, 1.49, 2.53], "O55": [7.36, 6.26, 6.75], "O56": [5.52, 7.23, 5.2], "O57": [8.68, 4.12, 5.49], "O58": [3.75, 9.01, 11.64], "O59": [9.81, 11.26, 0.18], "O60": [1.78, 3.25, 4.93], "O61": [10.53, 8.25, 11.41], "O62": [6.6, 7.56, 9.55], "O63": [9.93, 1.41, 5.13], "O64": [9.84, 5.5, 7.81], "O65": [6.07, 9.25, 0.84], "O66": [1.69, 0.32, 4.42], "O67": [11.75, 6.11, 0.35], "O68": [5.41, 0.83, 3.42], "O69": [0.8, 8.3, 4.4], "O70": [10.1, 8.11, 2.78], "O71": [1.58, 6.9, 2.04], "O72": [3.97, 3.02, 9.0], "O73": [4.21, 9.69, 8.34], "O74": [3.37, 7.13, 9.54], "O75": [4.88, 10.88, 5.86], "O76": [2.4, 1.2, 1.7], "O77": [0.5, 7.11, 8.93], "O78": [2.4, 7.83, 7.04], "O79": [4.92, 2.62, 1.3], "O80": [9.18, 8.35, 8.1], "O81": [8.06, 9.93, 10.06], "O82": [2.54, 0.83, 6.97], "O83": [7.84, 6.34, 3.25], "O84": [6.92, 0.94, 11.19], "O85": [3.41, 8.65, 3.8], "O86": [6.45, 0.52, 8.38], "O87": [5.79, 3.03, 6.52], "O88": [11.96, 4.01, 9.31], "O89": [1.6, 2.62, 10.98], "O90": [6.64, 9.19, 7.42], "O91": [9.86, 2.6, 12.53], "O92": [7.56, -0.02, 5.32], "O93": [5.54, 5.1, 8.67], "O94": [6.94, 5.09, 11.51], "O95": [2.67, 5.9, 4.26], "O96": [6.22, 9.33, 3.75], "O97": [4.9, 6.7, 2.41], "O98": [0.39, 9.89, 7.0], "O99": [1.85, 9.47, 9.71], "O100": [3.58, 5.05, -0.03], "O101": [11.72, 0.84, 9.28], "O102": [1.25, 4.02, 1.84], "O103": [11.96, 10.05, 2.72], "O104": [3.56, 4.73, 6.75], "O105": [7.18, 3.36, 3.02], "Cl106": [1.27, 4.73, 3.51]}}, "gap_in_hse06_ev": 5.29, "gap_in_r2scan_ev": 4.23, "levels": [{"charges": "+1/0", "above_valence_edge_in_hse06_ev": 2.36, "below_conduction_edge_in_hse06_ev": 2.93, "above_valence_edge_in_r2scan_ev": 1.44, "notes_on_hse06": ["Here a carrier lies mainly on the film's atoms beyond the defect's first neighbours at charge +1, in a trap that the film has anyway or that the defect made."]}, {"charges": "0/−1", "above_valence_edge_in_hse06_ev": 1.08, "below_conduction_edge_in_hse06_ev": 4.21, "above_valence_edge_in_r2scan_ev": 0.38}, {"charges": "+1/−1", "above_valence_edge_in_hse06_ev": 1.72, "below_conduction_edge_in_hse06_ev": 3.57, "above_valence_edge_in_r2scan_ev": 0.91, "notes_on_hse06": ["Here a carrier lies mainly on the film's atoms beyond the defect's first neighbours at charge +1, in a trap that the film has anyway or that the defect made."]}], "vertical_levels": [{"from_charge": "0", "to_charge": "−1", "above_valence_edge_in_hse06_ev": 2.99, "below_conduction_edge_in_hse06_ev": 2.3}], "states_in_hse06": [{"charge": "+1", "unpaired_electrons": 0, "carriers": "some trapped elsewhere in the film", "lowest_of_the_charges_tried_at_fermi_levels": "below 1.72 eV", "formation_energy_in_hse06_ev": -1.58, "formation_energy_in_r2scan_ev": -0.94, "correction_included_in_hse06_ev": 0.24, "bonds_of_the_added_Cl": "La at 3.04, La at 3.12, La at 3.23, La at 3.35 Å", "new_bonds_between_anions": ["O60–O82 at 1.45 Å"], "trapped_pairs": [{"what": "two holes, in a new bond", "mainly_on": [{"atom": "O60", "from_the_added_atom_angstrom": 3.1, "bonds": "O at 1.45, La at 2.35, La at 2.43, La at 2.52 Å"}, {"atom": "O82", "from_the_added_atom_angstrom": 4.0, "bonds": "O at 1.45, La at 2.40, La at 2.41, La at 2.52 Å"}]}], "other_minima": [{"uncorrected_energy_over_this_in_hse06_ev": 0.6, "unpaired_electrons": 0, "carriers": "on or beside the defect"}, {"uncorrected_energy_over_this_in_hse06_ev": 0.85, "unpaired_electrons": 0, "carriers": "on or beside the defect"}], "unpaired_electrons_tried_in_either_method": [0, 2], "starts": {"HSE06": 3, "r²SCAN": 19}, "largest_force_ev_per_angstrom": 0.023, "relaxed_positions_of_atoms_that_moved_over_0.15_angstrom": {"Al4": [2.5, 5.89, 6.1], "Al9": [10.93, 6.86, 10.84], "La22": [8.03, 2.14, 7.26], "La24": [9.71, 3.14, 3.82], "La26": [11.58, 0.94, 6.81], "La29": [6.27, 5.0, 4.84], "La30": [2.37, 4.82, 10.19], "La31": [5.09, 7.09, 7.74], "La35": [8.06, 4.82, 1.31], "La40": [3.83, 1.89, 5.24], "O46": [10.49, 2.84, 7.61], "O49": [9.06, 5.95, -0.51], "O50": [0.93, 5.38, 6.52], "O51": [8.0, 3.21, 9.4], "O57": [8.46, 4.07, 5.59], "O59": [9.67, 11.42, 0.07], "O60": [2.25, 2.1, 6.96], "O61": [10.66, 8.52, 11.43], "O63": [9.7, 1.39, 5.3], "O67": [11.72, 6.34, 0.34], "O72": [3.88, 3.19, 9.14], "O74": [3.3, 6.96, 9.45], "O77": [0.39, 7.3, 8.87], "O78": [2.45, 7.58, 6.92], "O79": [5.08, 2.74, 1.32], "O82": [2.69, 0.71, 7.0], "O87": [5.59, 2.93, 6.59], "O88": [11.75, 4.19, 9.59], "O89": [1.39, 2.39, 10.95], "O91": [9.85, 2.71, 12.83], "O92": [7.52, -0.22, 5.33], "O93": [5.77, 4.99, 8.7], "O95": [2.71, 6.07, 4.4], "O102": [1.29, 4.16, 1.33], "O104": [3.87, 5.08, 6.79], "O105": [7.33, 3.33, 3.17], "Cl106": [1.2, 3.26, 4.27]}}, {"charge": "0", "unpaired_electrons": 1, "carriers": "on or beside the defect", "formation_energy_in_hse06_ev": 0.78, "formation_energy_in_r2scan_ev": 0.5, "bonds_of_the_added_Cl": "La at 2.90, La at 3.21, La at 3.38 Å", "atoms_with_most_spin": [{"atom": "O60", "spin": 0.66, "from_the_added_atom_angstrom": 2.3, "bonds": "Al at 1.83, La at 2.40, La at 2.78 Å"}, {"atom": "Cl106", "spin": 0.29}], "other_minima": [{"uncorrected_energy_over_this_in_hse06_ev": 0.13, "unpaired_electrons": 1}], "unpaired_electrons_tried_in_either_method": [1], "starts": {"HSE06": 3, "r²SCAN": 24}, "largest_force_ev_per_angstrom": 0.023, "relaxed_positions_of_atoms_that_moved_over_0.15_angstrom": {"Al4": [2.4, 5.05, 5.88], "Al9": [10.88, 6.91, 10.86], "Al11": [1.17, 2.4, 0.93], "Al16": [11.2, 4.46, 7.96], "La22": [8.07, 2.12, 7.25], "La24": [9.57, 3.08, 3.77], "La26": [11.75, 1.09, 6.78], "La29": [6.23, 4.98, 4.87], "La30": [2.34, 4.8, 10.17], "La33": [8.23, 9.62, 0.94], "La35": [8.02, 4.87, 1.31], "La40": [3.9, 1.75, 5.37], "La41": [10.59, 10.12, 9.44], "O46": [10.49, 2.89, 7.62], "O48": [9.79, 9.76, 4.79], "O49": [8.99, 6.02, -0.51], "O50": [0.91, 5.52, 6.6], "O57": [8.47, 4.06, 5.58], "O59": [9.64, 11.45, 0.02], "O60": [2.14, 3.25, 6.04], "O61": [10.62, 8.57, 11.45], "O63": [9.76, 1.35, 5.28], "O66": [1.81, 0.42, 4.37], "O67": [11.67, 6.34, 0.35], "O70": [10.23, 8.04, 2.72], "O72": [3.81, 3.15, 8.99], "O74": [3.25, 7.02, 9.56], "O77": [0.36, 7.4, 8.92], "O79": [5.03, 2.72, 1.33], "O82": [2.68, 0.67, 6.97], "O88": [11.68, 4.28, 9.62], "O89": [1.42, 2.4, 10.83], "O91": [9.8, 2.72, 12.78], "O92": [7.54, -0.21, 5.31], "O93": [5.67, 5.05, 8.77], "O98": [0.33, 10.02, 6.81], "O102": [1.29, 4.14, 1.23], "O104": [3.92, 5.11, 6.76], "O105": [7.26, 3.34, 3.16], "Cl106": [0.94, 3.4, 4.09]}}, {"charge": "−1", "unpaired_electrons": 0, "lowest_of_the_charges_tried_at_fermi_levels": "above 1.72 eV", "formation_energy_in_hse06_ev": 1.86, "formation_energy_in_r2scan_ev": 0.88, "correction_included_in_hse06_ev": -0.06, "bonds_of_the_added_Cl": "La at 2.98, La at 3.15, La at 3.20, La at 3.52 Å", "other_minima": [{"uncorrected_energy_over_this_in_hse06_ev": 0.05, "unpaired_electrons": 0}], "unpaired_electrons_tried_in_either_method": [0], "starts": {"HSE06": 2, "r²SCAN": 14}, "largest_force_ev_per_angstrom": 0.013, "relaxed_positions_of_atoms_that_moved_over_0.15_angstrom": {"Al4": [2.56, 5.01, 5.94], "Al6": [4.58, 3.95, 7.63], "Al9": [10.86, 6.87, 10.89], "La22": [8.0, 2.16, 7.23], "La24": [9.62, 3.11, 3.78], "La26": [11.59, 0.91, 6.8], "La29": [6.2, 4.96, 4.98], "La30": [2.32, 4.8, 10.21], "La31": [4.99, 7.17, 7.75], "La32": [2.56, 1.3, 9.1], "La33": [8.17, 9.64, 0.95], "La35": [7.96, 4.87, 1.32], "O46": [10.53, 2.84, 7.6], "O49": [8.99, 5.95, -0.52], "O50": [1.02, 5.41, 6.61], "O51": [7.97, 3.23, 9.36], "O52": [3.99, 0.22, 10.56], "O57": [8.48, 4.09, 5.59], "O59": [9.61, 11.45, 0.03], "O60": [2.92, 3.39, 6.67], "O61": [10.58, 8.53, 11.47], "O63": [9.68, 1.37, 5.27], "O67": [11.65, 6.32, 0.4], "O70": [10.28, 8.05, 2.74], "O72": [3.85, 3.24, 9.15], "O74": [3.28, 7.02, 9.6], "O77": [0.38, 7.33, 8.97], "O79": [5.08, 2.77, 1.33], "O82": [2.55, 0.6, 6.91], "O88": [11.69, 4.22, 9.62], "O89": [1.43, 2.4, 10.86], "O91": [9.8, 2.74, 12.8], "O92": [7.52, -0.23, 5.3], "O98": [0.27, 9.93, 6.86], "O102": [1.29, 4.13, 1.3], "O104": [4.19, 5.4, 6.57], "O105": [7.28, 3.35, 3.19], "Cl106": [1.03, 3.23, 4.29]}}]}